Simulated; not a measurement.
{"formula": "Pd6Au5Al", "space_group": "Cmmm", "property": "Mössbauer parameters", "of": {"nucleus": "197Au"}, "method": {"name": "r²SCAN", "program": "dft", "known_error": "Those of linear gold(I) were 11 to 38% too small, and those of square-planar gold(III) up to 1.9 mm/s off, most of all where the measured one is near zero."}, "notes": ["Spin–orbit coupling is left out, which can move the gradients at and beside Au. In our tests it moved some heavy elements' by next to nothing, and Bi's in Bi₂Se₃ by over half.", "Where the asymmetry is near 1, the signs and Vzz's axis say little."], "caution": "Some of these results are doubtful; see the notes after them.", "structure": {"cell": {"a": 4.275, "b": 12.808, "c": 6.98}, "sites": [["Pd", "4k", 0, 0, 0.2722], ["Pd", "8n", 0, 0.3418, 0.258], ["Au", "2b", 0.5, 0, 0], ["Au", "4i", 0, 0.1669, 0], ["Au", "4j", 0, 0.1722, 0.5], ["Al", "2c", 0.5, 0, 0.5]], "relaxed_in": "r²SCAN", "starting_structure": "a guess, made by putting other elements into a known structure and scaling its cell"}, "values": {"sites": {"Au1": {"isomer_shift_mm_per_s": null, "quadrupole_splitting_mm_per_s": 0.53, "Vzz_1e21_V_per_m2": 4.38, "asymmetry": 0.95, "Vzz_axis": "along a"}, "Au2": {"isomer_shift_mm_per_s": null, "quadrupole_splitting_mm_per_s": -0.34, "Vzz_1e21_V_per_m2": -3.16, "asymmetry": 0.39, "Vzz_axis": "along a"}, "Au3": {"isomer_shift_mm_per_s": null, "quadrupole_splitting_mm_per_s": 0.18, "Vzz_1e21_V_per_m2": 1.63, "asymmetry": 0.51, "Vzz_axis": "along c"}}}, "ground_state": {"method": "r²SCAN", "program": "dft", "energy_above_hull_meV_per_atom": 7, "magnetic_order": "none"}, "notes_on_the_results": {"notes": ["The parameters are for atoms at rest. Velocities are for the γ ray of 77.3 keV. The splitting has the sign of eQVzz, for the ground level's tabulated quadrupole moment Q of +547 mb (Stone, IAEA, INDC(NDS)-0833, 2021). A site's number counts its element's sites in the structure's order.", "At Au1 the isomer shift comes out as +0.76 mm/s.", "At Au2 the isomer shift comes out as +0.48 mm/s.", "At Au3 the isomer shift comes out as +1.18 mm/s.", "At Au3, a coarser mesh of k-points changes the quadrupole splitting by 0.03 mm/s.", "By Löwdin's projections in the DFT code, Au1's d orbitals hold 9.74 electrons, and dxy + dx²−y² − (dxz + dyz)/2 − dz² is −0.03, with z along the axis of Vzz; Au2's d orbitals hold 9.76 electrons, and dxy + dx²−y² − (dxz + dyz)/2 − dz² is +0.01, with z along the axis of Vzz; Au3's d orbitals hold 9.71 electrons, and dxy + dx²−y² − (dxz + dyz)/2 − dz² is −0.02, with z along the axis of Vzz. These counts move charge from anions to cations, so they compare only between sites with like neighbours, and to about 0.03 electron. A positive imbalance makes Vzz more positive, but uneven p orbitals, which aren't counted, often outweigh it.", "The isomer shift is against a source in Pt, from the density at the nucleus by a straight line that is fitted to the measured shifts of 12 sites. It misses those by nearly a fifth of their range, so the shift isn't given as a value.", "The remaining notes are on the crystal's structure and ground state.", "Another structure of this formula, one from Alexandria in space group Immm, lies 7 meV per atom below the crystal."]}, "run_times": {"this_property": ["r²SCAN single point with electric field gradients (12 atoms, 1,050 k-points): 2.1 min on 4 vCPUs (Intel Xeon).", "r²SCAN single point with electric field gradients on a coarser k-mesh as a check (12 atoms, 480 k-points): 31 s on 4 vCPUs (Intel Xeon).", "r²SCAN single point (12 atoms, 480 k-points): 23 s on 16 vCPUs (Intel Xeon).", "Together these used 17 vCPU-minutes."]}}